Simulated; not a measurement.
{"material": "amorphous SiO₂/largely crystalline HfO₂ with an oxide layer of 50% Al and 50% Ti, at 3.6×10¹⁴ cations/cm²", "family": "thinner and thicker dipole layers between amorphous silica and largely crystalline hafnia", "design": {"dopant": "Al", "codopant": "Ti", "share": 50, "cations": 4}, "added_cations_1e14_per_cm2": {"Al": 1.81, "Ti": 1.81}, "method": "Learned potentials made this structure. NEP89 quenched the two films, and PET-MAD relaxed them, and then, with every mass set to 25 u, melted the middle of the stack at 5000 K, held it at 3200 K for 4.5 ps, cooled it to 1400 K in 9 ps and then to 100 K, and relaxed it. r²SCAN at 500 eV (PAW, Γ point, dipole correction) then relaxed it for up to 12 steps, towards 0.12 eV/Å. Atoms tagged 0 stayed where the potentials put them, and those tagged 2 moved as one body. The undoped stacks' and crystalline oxides' values were calculated beforehand in the DFT code, with the same PAW files. A threshold shift is the vacuum step of a blank, which is the same stack with a layer of HfO₂, less this stack's. The blank's layer has as many cations as this one. What HSE06 adds to the blank is taken from a blank with eight. No cell was tested for whether bonds still join the silica to the hafnia.", "check_against_measurements": "At this dose the method failed its check. With La, Al and Y, mean shifts from the blank were 0.165 V off, where predicting no shift gives 0.166, though the three came out in the measured order. From the stack with no layer, which wasn't the check's zero, they were 0.05 V off. The measured values were interpolated or scaled from other doses, and the other elements and quantities are unchecked at this one. Measured with Al alone, in other stacks: +40 mV for each 10¹⁴/cm² (Suarez-Segovia et al., IEEE Electron Device Letters), and +0.12 V for 0.56 nm of its oxide (Zheng et al., IEEE Transactions on Electron Devices, 2022). Measured with Ti alone, in other stacks: about +0.25 V for 1 nm of its oxide (Maeng et al., Applied Physics Letters 96, 082905, 2010).", "limits": "There is no silicon channel, gate metal or fixed charge, and the layer was put at the interface by hand. The potentials have no explicit long-range electrostatics. PET-MAD's energies favour large dipoles more than r²SCAN's do, so it probably exaggerates differences between layers. The slab's free faces can set its gap. The melt's height is fixed by an assumed volume for each oxide, which the added thickness mostly repeats.", "note": "This is one small glass. Its step scatters from glass to glass by 0.6 to 1.2 V, depending on the layer, so only the mean of many is a prediction. A state's shares are as the DFT code divides it among the atoms, and another division would give other shares.", "zero_of_the_shifts": "The blank only adds HfO₂ to HfO₂, which should shift nothing, yet its vacuum step lies 0.21 ± 0.05 V from that of the stack with no layer, for an unknown cause. So the zero of these shifts is unsure by about that much, and those from the blank were mostly more negative than the measured ones.", "threshold_shift_of_all_cells_V": {"mean": 0.027, "standard_error": 0.071, "cells": 127, "mean_from_the_stack_with_no_layer": 0.244}, "r2SCAN": {"vacuum_step_hafnia_less_silica_eV": -0.934, "slab_gap_eV": 2.925, "highest_filled_state_shares": {"Si": 0.0, "O": 0.95, "Hf": 0.04, "Al": 0.0, "Ti": 0.0}, "lowest_empty_state_shares": {"Si": 0.02, "O": 0.21, "Hf": 0.01, "Al": 0.0, "Ti": 0.77}, "threshold_shift_V": -0.81, "largest_force_left_eV_per_angstrom": 0.103, "dopants": {"Al": {"effective_coordination_number": 4.09, "oxygen_bond_angstrom": 1.784, "share_of_its_oxygens_on_Si": 0.62, "share_of_its_oxygens_on_Hf": 0.5}, "Ti": {"effective_coordination_number": 4.69, "oxygen_bond_angstrom": 1.896, "share_of_its_oxygens_on_Si": 0.4, "share_of_its_oxygens_on_Hf": 0.7}}, "Si_O_Si_bridges": 41, "oxygens_on_one_Si": 14, "O_O_bonds": 0}, "structure_from_the_learned_potentials": {"cell_angstrom": [10.5, 10.5, 28.0], "elements": "Si O O O O O O Si O Si O O Si O Si Si O O O O O O O Si O Si Si Si O Si O O Si O Si O O O Si Si O O O O O O Si Si O O O O O O Si Si O O O O O Si Si O O O O Si O Si O Si O Hf Hf O Hf Hf Hf O O Hf Hf O O Hf Hf O Hf O O O O O O O Hf O Hf Hf O O O Hf O O O O O O Hf O O Hf O O O Hf O O O Hf O O O Hf O Hf O O O O O O O Hf Hf O Hf Hf O O O O Al O O O O Al O O Ti O Ti", "tags": "00010101010100010110011010101001110000010110100111100011001011001011111012222121222122121121212221111221221122111111122222211221112121211221211111111111111", "positions_angstrom": [[4.192, 7.309, 6.474], [10.113, 2.678, 7.15], [5.676, 0.878, 5.352], [2.924, 2.842, 13.389], [7.445, 2.252, 6.857], [5.107, 8.521, 10.477], [2.158, 2.069, 6.628], [5.201, 8.249, 12.086], [2.629, 6.923, 6.246], [10.466, 1.103, 11.898], [1.363, 6.406, 8.574], [2.361, 5.404, 10.876], [7.486, 5.762, 8.808], [6.693, 7.176, 8.695], [5.198, 10.013, 6.171], [8.249, 0.327, 9.989], [8.448, 8.192, 6.607], [7.672, 5.565, 10.427], [8.943, 7.501, 12.044], [10.499, 6.681, 6.207], [5.989, 3.708, 5.484], [3.378, 2.793, 10.786], [0.646, 7.267, 10.846], [3.377, 1.341, 7.424], [0.625, 9.103, 15.988], [1.363, 6.176, 6.947], [0.711, 7.661, 16.669], [5.959, 2.256, 6.234], [7.284, 0.877, 13.522], [1.162, 3.162, 7.31], [6.44, 9.789, 7.192], [7.819, 2.77, 11.589], [0.998, 5.883, 10.095], [9.379, 0.223, 11.138], [8.837, 1.728, 7.454], [5.156, 6.067, 6.114], [8.263, 9.516, 9.01], [6.666, 4.734, 7.854], [5.213, 7.354, 9.312], [0.971, 5.494, 14.481], [4.788, 8.552, 5.568], [5.306, 2.06, 12.38], [4.753, 6.018, 10.092], [4.737, 2.256, 7.334], [6.873, 0.526, 10.832], [1.644, 3.34, 8.866], [6.424, 5.077, 6.26], [6.826, 1.556, 12.129], [0.693, 3.98, 15.001], [0.3, 0.454, 13.326], [10.262, 2.669, 12.515], [8.926, 6.031, 8.125], [8.643, 1.626, 9.062], [3.774, 10.405, 6.84], [4.021, 3.021, 12.256], [7.767, 6.418, 11.894], [4.245, 7.67, 8.071], [7.83, 5.786, 5.759], [5.03, 9.4, 13.166], [1.404, 4.589, 6.623], [2.531, 5.705, 14.253], [0.036, 7.294, 12.346], [8.938, 6.659, 6.614], [8.978, 0.225, 6.842], [0.759, 8.363, 13.228], [2.813, 1.052, 8.921], [10.316, 4.772, 10.448], [2.207, 2.176, 9.9], [1.151, 1.394, 10.83], [3.832, 5.736, 11.395], [6.453, 7.233, 12.285], [8.029, 9.513, 7.4], [5.679, 9.719, 16.512], [9.564, 1.506, 22.222], [4.317, 9.339, 21.12], [0.818, 7.9, 22.645], [6.065, 1.504, 22.222], [0.644, 3.18, 17.19], [9.564, 6.755, 22.22], [10.202, 7.48, 17.906], [2.566, 8.223, 20.828], [7.814, 9.342, 21.124], [2.566, 6.752, 22.218], [4.306, 9.382, 18.958], [0.812, 5.46, 22.587], [0.816, 4.089, 21.119], [9.318, 5.848, 18.568], [7.81, 5.462, 22.594], [2.521, 0.336, 18.507], [9.415, 2.074, 18.004], [7.816, 2.654, 22.648], [7.791, 9.79, 18.982], [6.066, 2.975, 20.832], [0.788, 9.784, 18.912], [7.817, 7.904, 22.648], [4.315, 7.9, 22.646], [7.814, 4.092, 21.122], [0.199, 5.789, 13.05], [6.104, 5.571, 18.544], [5.946, 0.041, 18.449], [2.206, 7.21, 17.316], [2.566, 2.972, 20.827], [4.313, 2.651, 22.646], [4.204, 10.363, 14.879], [7.811, 0.213, 22.596], [9.554, 0.253, 20.637], [3.151, 10.091, 16.741], [3.954, 7.105, 12.421], [0.818, 2.651, 22.646], [2.561, 0.248, 20.636], [2.749, 5.431, 18.452], [7.588, 6.797, 18.372], [4.355, 4.227, 19.002], [1.237, 2.146, 14.168], [8.071, 2.691, 15.594], [2.474, 0.426, 14.244], [7.772, 4.273, 19.051], [0.816, 9.339, 21.12], [9.564, 8.227, 20.832], [6.061, 0.252, 20.636], [0.812, 0.21, 22.589], [4.315, 4.09, 21.119], [2.562, 5.498, 20.635], [6.736, 1.686, 17.561], [1.563, 2.001, 18.49], [6.066, 6.752, 22.221], [6.06, 5.501, 20.634], [4.601, 2.912, 17.142], [8.626, 10.407, 16.423], [4.434, 6.722, 18.382], [4.316, 0.209, 22.592], [0.846, 1.635, 15.989], [6.066, 8.225, 20.833], [2.993, 8.544, 14.808], [9.553, 5.502, 20.635], [7.233, 0.928, 15.528], [9.498, 0.05, 18.198], [9.565, 2.976, 20.832], [2.566, 1.503, 22.219], [4.064, 8.191, 16.993], [4.315, 5.458, 22.591], [6.155, 4.201, 17.033], [4.348, 1.46, 18.464], [0.847, 4.732, 18.847], [1.347, 9.485, 14.409], [4.995, 1.653, 15.522], [4.793, 6.981, 15.617], [0.373, 6.494, 15.596], [2.791, 3.979, 17.003], [3.641, 6.99, 14.313], [4.523, 4.574, 12.251], [9.412, 4.49, 17.091], [8.003, 3.206, 17.312], [8.161, 5.13, 12.8], [9.145, 4.011, 11.752]]}, "structure_after_r2SCAN": {"cell_angstrom": [10.5, 10.5, 28.0], "elements": "Si O O O O O O Si O Si O O Si O Si Si O O O O O O O Si O Si Si Si O Si O O Si O Si O O O Si Si O O O O O O Si Si O O O O O O Si Si O O O O O Si Si O O O O Si O Si O Si O Hf Hf O Hf Hf Hf O O Hf Hf O O Hf Hf O Hf O O O O O O O Hf O Hf Hf O O O Hf O O O O O O Hf O O Hf O O O Hf O O O Hf O O O Hf O Hf O O O O O O O Hf Hf O Hf Hf O O O O Al O O O O Al O O Ti O Ti", "tags": "00010101010100010110011010101001110000010110100111100011001011001011111012222121222122121121212221111221221122111111122222211221112121211221211111111111111", "positions_angstrom": [[4.192, 7.309, 6.474], [10.113, 2.678, 7.15], [5.676, 0.878, 5.352], [2.986, 2.933, 13.349], [7.445, 2.252, 6.857], [5.148, 8.556, 10.418], [2.158, 2.069, 6.628], [5.271, 8.286, 12.013], [2.629, 6.923, 6.246], [10.463, 1.075, 11.879], [1.363, 6.406, 8.574], [2.372, 5.432, 10.887], [7.486, 5.762, 8.808], [6.693, 7.176, 8.695], [5.198, 10.013, 6.171], [8.248, 0.327, 9.968], [8.448, 8.192, 6.607], [7.708, 5.583, 10.423], [8.977, 7.517, 12.072], [10.499, 6.681, 6.207], [5.989, 3.708, 5.484], [3.4, 2.813, 10.751], [0.617, 7.273, 10.779], [3.377, 1.341, 7.424], [0.785, 9.171, 15.834], [1.363, 6.176, 6.947], [0.898, 7.738, 16.525], [5.959, 2.256, 6.234], [7.361, 0.862, 13.362], [1.162, 3.162, 7.31], [6.44, 9.789, 7.192], [7.824, 2.808, 11.508], [1.006, 5.876, 10.085], [9.372, 0.206, 11.119], [8.837, 1.728, 7.454], [5.156, 6.067, 6.114], [8.263, 9.516, 9.01], [6.666, 4.734, 7.854], [5.213, 7.354, 9.312], [1.096, 5.516, 14.374], [4.788, 8.552, 5.568], [5.331, 2.078, 12.328], [4.752, 6.012, 10.055], [4.737, 2.256, 7.334], [6.85, 0.558, 10.747], [1.644, 3.34, 8.866], [6.424, 5.077, 6.26], [6.843, 1.59, 12.029], [0.825, 3.997, 14.873], [0.337, 0.407, 13.288], [10.24, 2.628, 12.503], [8.926, 6.031, 8.125], [8.643, 1.626, 9.062], [3.774, 10.405, 6.84], [4.07, 3.068, 12.204], [7.813, 6.425, 11.887], [4.245, 7.67, 8.071], [7.83, 5.786, 5.759], [5.144, 9.474, 13.042], [1.404, 4.589, 6.623], [2.647, 5.754, 14.112], [0.077, 7.302, 12.3], [8.938, 6.659, 6.614], [8.978, 0.225, 6.842], [0.892, 8.345, 13.13], [2.813, 1.052, 8.921], [10.338, 4.756, 10.434], [2.216, 2.181, 9.897], [1.156, 1.407, 10.829], [3.853, 5.764, 11.374], [6.493, 7.247, 12.226], [8.029, 9.513, 7.4], [5.892, 9.845, 16.281], [9.777, 1.608, 21.968], [4.529, 9.442, 20.867], [1.03, 8.003, 22.392], [6.278, 1.607, 21.969], [0.806, 3.251, 17.03], [9.777, 6.858, 21.967], [10.41, 7.581, 17.777], [2.779, 8.325, 20.575], [8.027, 9.445, 20.87], [2.779, 6.854, 21.964], [4.51, 9.486, 18.709], [1.025, 5.562, 22.334], [1.028, 4.191, 20.866], [9.511, 5.917, 18.321], [8.023, 5.564, 22.34], [2.7, 0.483, 18.281], [9.578, 2.151, 17.751], [8.029, 2.757, 22.394], [7.993, 9.901, 18.731], [6.278, 3.077, 20.579], [1.009, 9.88, 18.671], [8.029, 8.006, 22.395], [4.528, 8.003, 22.393], [8.027, 4.194, 20.868], [0.26, 5.792, 12.983], [6.312, 5.672, 18.283], [6.136, 0.16, 18.235], [2.405, 7.312, 17.133], [2.778, 3.075, 20.573], [4.526, 2.754, 22.393], [4.327, 10.502, 14.687], [8.023, 0.315, 22.343], [9.766, 0.355, 20.383], [3.339, 10.222, 16.516], [4.013, 7.159, 12.34], [1.031, 2.753, 22.392], [2.774, 0.35, 20.382], [2.959, 5.523, 18.218], [7.797, 6.872, 18.052], [4.579, 4.328, 18.748], [1.322, 2.139, 14.05], [8.263, 2.708, 15.337], [2.595, 0.455, 13.961], [7.961, 4.365, 18.8], [1.029, 9.441, 20.866], [9.777, 8.329, 20.579], [6.273, 0.354, 20.383], [1.025, 0.312, 22.336], [4.528, 4.192, 20.866], [2.775, 5.6, 20.381], [6.894, 1.795, 17.319], [1.71, 2.124, 18.376], [6.278, 6.855, 21.968], [6.272, 5.604, 20.381], [4.801, 3.021, 16.914], [8.843, 10.484, 16.189], [4.636, 6.823, 18.16], [4.529, 0.312, 22.338], [1.114, 1.645, 15.89], [6.279, 8.328, 20.579], [3.146, 8.604, 14.687], [9.766, 5.604, 20.382], [7.392, 0.937, 15.355], [9.709, 0.13, 17.962], [9.778, 3.079, 20.579], [2.778, 1.605, 21.966], [4.258, 8.302, 16.786], [4.528, 5.561, 22.337], [6.36, 4.304, 16.759], [4.53, 1.57, 18.236], [1.039, 4.828, 18.592], [1.486, 9.524, 14.244], [5.121, 1.768, 15.301], [4.97, 7.044, 15.443], [0.54, 6.528, 15.501], [2.983, 4.067, 16.789], [3.755, 7.036, 14.207], [4.59, 4.608, 12.196], [9.59, 4.561, 16.844], [8.17, 3.306, 17.021], [8.199, 5.135, 12.789], [9.171, 4.012, 11.741]]}, "run_times": ["melt and quench of 2 cells with the learned potential PET-MAD, 64 runs (155 atoms): 1,878 to 4,129 s each on 4 vCPUs (AMD EPYC, Intel Xeon).", "r²SCAN relaxation, 128 runs (155 atoms): 105 to 705 s each on 16 vCPUs (AMD EPYC, Intel Xeon).", "HSE06 single point, 4 runs (155 atoms): 358 to 824 s each on 16 vCPUs (AMD EPYC, Intel Xeon)."]}